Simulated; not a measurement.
{"formula": "ThS2Br2", "space_group": "P-1", "property": "one free layer's structure and bands, and the energy to peel it off the crystal", "method": {"name": "r²SCAN+rVV10, with HSE06 for the gap that is marked so", "program": "dft", "known_error": "In our tests its exfoliation energies lay within the wide scatter of measurements for three crystals and 35% under the one measurement for a fourth, the gaps of 11 monolayers were on average a fifth narrower than tunnelling spectra give on a substrate (which itself narrows them), and the ionisation energies of three dichalcogenides were within 0.15 eV of the usual values on a substrate, so that with the narrow gaps their affinities came out 0.4 to 0.6 eV too large, while wide-gap BN's ionisation energy was 1.5 eV too small. Those tests were all without HSE06."}, "notes": ["Here k is in the reciprocal vectors of the layer's cell.", "The layer's other figures leave out spin–orbit coupling.", "The shortest contact between the crystal's layers is S–Br.", "The layer was relaxed with about 14 Å of vacuum between its images, keeping its symmetry, and wasn't tested for distortions or unstable vibrations. Its cell is converged to about 0.3% by its stress, with any steps made between relaxations in fixed cells.", "The space group and the ground state are the bulk crystal's, as are the sizes of the errors in the later notes, though their warnings about the method hold for the layer too.", "The remaining notes are on the crystal's structure and ground state.", "The gap in r²SCAN+rVV10 is typically 20 to 30% too narrow, by our tests."], "caution": "Some of these results are doubtful; see the notes after them.", "structure": {"free_layer": {"layer_group_in_its_standard_setting": "c2/m11", "cell": {"a": 7.241, "b": 7.499, "gamma": 118.87}, "columns": ["element", "x", "y", "height_Å"], "atoms": [["Th", 0.3545, 0.7089, 0.0], ["Th", 0.6455, 0.2911, 0.0], ["S", 0.5327, 0.0, -2.073], ["S", 0.7638, 0.0, -0.829], ["S", 0.2362, 0.0, 0.829], ["S", 0.4673, 0.0, 2.073], ["Br", 0.383, 0.4055, -1.724], ["Br", 0.9775, 0.5945, -1.724], ["Br", 0.0225, 0.4055, 1.724], ["Br", 0.617, 0.5945, 1.724]], "relaxed_in": "r²SCAN+rVV10"}, "bulk_crystal": {"cell": {"a": 7.202, "b": 7.501, "c": 7.415, "alpha": 65.1, "beta": 66.9, "gamma": 61.48}, "sites": [["Th", "2i", 0.1431, 0.2097, 0.0035], ["S", "2i", 0.057, 0.5902, 0.6812], ["S", "2i", 0.2285, 0.4611, 0.1342], ["Br", "2i", 0.1944, 0.9779, 0.7414], ["Br", "2i", 0.4107, 0.8196, 0.2579]], "relaxed_in": "r²SCAN+rVV10", "starting_structure": "a calculated one from the Alexandria database"}}, "values": {"exfoliation_energy_meV_per_Å2": 11.9, "exfoliation_energy_meV_per_atom": 56, "layer_band_gap_eV": 2.68, "layer_gap_is_direct": null, "layer_least_direct_gap_eV": 2.69, "layer_least_direct_gap_at": "a point near k = (0.53, −0.27)", "layer_band_gap_hse06_eV": 3.34, "layer_band_gap_with_spin_orbit_eV": 2.69, "layer_ionisation_energy_eV": 6.44, "layer_electron_affinity_eV": 3.76, "layer_magnetic_order": "none", "layer_thickness_between_outermost_nuclei_Å": 4.15, "layer_strain_when_freed_percent": {"least": -0.4, "greatest": 0.6}, "layer_spacing_in_the_crystal_Å": 6.53, "shortest_contact_between_layers_Å": 3.56}, "ground_state": {"method": "r²SCAN+rVV10", "program": "dft", "energy_above_hull_meV_per_atom": 37, "magnetic_order": "none"}, "notes_on_the_results": {"notes": ["The layer's gap comes out indirect, with its valence top at k = (0.5, 0) and its conduction bottom at a point near k = (0.6, −0.3), but by under 0.1 eV, too little for the method to settle.", "In HSE06, by the DFT code, at the same positions and without spin–orbit coupling, the layer's gap is 3.34 eV, direct or nearly so. The crystal's gap in HSE06 is 3.16 eV.", "In the DFT code's r²SCAN+rVV10, the layer's gap is 2.69 eV with spin–orbit coupling and 2.68 eV without."]}, "run_times": {"this_property": ["r²SCAN+rVV10 single point, 10 runs (10 atoms): from 15 s to 31 s (both of those: 60 k-points) on 4 vCPUs (Intel Xeon), summing to 3.6 min.", "r²SCAN+rVV10 relaxation in a fixed cell, 5 runs (10 atoms, 12 k-points, cell with vacuum): from 9 s to 15 s (both of those: 5 steps) on 16 vCPUs (Intel Xeon), summing to 58 s.", "r²SCAN+rVV10 single point with band energies, 4 runs (10 atoms, cell with vacuum): from 21 s (16 k-points, bands at 61 k-points) to 25 s (12 k-points, bands at 54 k-points) on 16 vCPUs (Intel Xeon), summing to 92 s.", "HSE06 single point with band energies (10 atoms, 12 k-points, bands at 4 k-points, cell with vacuum): 19 s on 32 vCPUs (Intel Xeon).", "HSE06 single point with band energies (10 atoms, 36 k-points, bands at 3 k-points): 21 s on 16 vCPUs (Intel Xeon).", "r²SCAN+rVV10+SOC single point with band energies (10 atoms, 9 k-points, bands at 13 k-points, cell with vacuum): 28 s on 16 vCPUs (Intel Xeon).", "Together these used 78 vCPU-minutes."]}}